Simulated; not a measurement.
{"formula": "Cu(BF4)F", "space_group": "C2/c", "property": "refractive index and optical absorption", "method": {"name": "r²SCAN by independent particles, moved to HSE06's gap, without excitons, local fields, phonons or spin–orbit coupling", "program": "dft", "known_error": "We have no test on magnets, and in our tests on 54 other crystals with direct gaps over 1.2 eV, it missed the refractive index measured below the gap by 3% on average."}, "notes": ["The onsets share the error of HSE06's gap. In our tests on 44 magnetic insulators of 3d metals, HSE06 missed the measured gap, mostly an edge of absorption, by 0.7 eV on average, and was usually too wide.", "Coordinates of k are in the reciprocal axes of the conventional cell.", "The remaining notes are on the crystal's structure and ground state.", "r²SCAN can choose the wrong magnetic order, or give one to a crystal that really has none."], "caution": "Some of these results are doubtful; see the notes after them.", "values": {"refractive_index_at_long_wavelengths": 1.39, "electronic_permittivity": 1.92, "refractive_index_at_589_nm": 1.39, "refractive_index_at_589_nm_by_polarisation": {"perpendicular to the bc plane": 1.36, "along b": 1.38, "along c": 1.45}, "birefringence_at_long_wavelengths": 0.083, "birefringence_at_589_nm": 0.091, "abbe_number": 79, "onset_of_direct_absorption_at_1_per_μm_eV": 5.9, "onset_above_band_gap_eV": 0.76, "onset_of_direct_absorption_at_10_per_μm_eV": 6.3, "direct_absorption_at_589_nm_per_μm": 0, "efficiency_of_an_ideal_solar_cell_0.5_μm_thick_by_direct_absorption_percent": 0.0}, "structure": {"cell": {"a": 6.926, "b": 7.978, "c": 6.825, "beta": 114.98}, "sites": [["Cu", "4a", 0, 0, 0], ["B", "4e", 0, 0.3346, 0.25], ["F", "4e", 0, 0.9131, 0.25], ["F", "8f", 0.0899, 0.2307, 0.1419], ["F", "8f", 0.1593, 0.4329, 0.4001]], "relaxed_in": "r²SCAN", "starting_structure": "a calculated one from the Alexandria database"}, "ground_state": {"method": "r²SCAN", "program": "dft", "energy_above_hull_meV_per_atom": 0, "magnetic_order": "antiferromagnetic"}, "notes_on_the_results": {"notes": ["Every transition is moved up by 3.52 eV, which makes the least direct gap 5.15 eV, as in HSE06. That is also its band gap, to within 0.02 eV.", "The transition across r²SCAN's least direct gap, at the zone-boundary point k = (0.5, 0.5, −0.5), is forbidden or nearly so: its Kane energy 2|p|²/m is under 0.01 eV. No transition at that point up to 3.0 eV higher has a mean Kane energy of 1 eV.", "Direct absorption that is under 1 per μm, but can still matter in a thick piece, begins at the least direct gap of 5.15 eV.", "Some polarisation reaches 1 per μm at 5.22 eV, and each has done so by 6.04 eV. But they don't all reach it at once until 6.68 eV.", "Up to 12 eV, the mean ε₂, smoothed, has peaks of 0.41 at 6.3 eV, 1.3 at 6.8 eV, 0.95 at 8.3 eV and 0.55 at 10.1 eV.", "The shift exceeds the gap that it corrects, so the strength of the absorption near the edge is uncertain. Where that absorption is strong, the index is uncertain too, even at long wavelengths. In a magnet one shift for all transitions is crude, and those within an ion's own shell, which colour many such crystals, are missing.", "The remaining notes are on the crystal's structure and ground state.", "Learned potentials relaxed some other structures of this formula and put them higher, and DFT didn't calculate them, so one may still be lower.", "Without a U, the gap in r²SCAN of a compound with moments on an open d shell can be several times too narrow."]}, "run_times": {"this_property": ["HSE06 single point with band energies, 2 runs (14 atoms, 45 k-points, spin-polarised): 31 s (bands at 2 k-points) and 35 s (bands at 7 k-points) on 16 vCPUs (AMD EPYC).", "r²SCAN single point with independent-particle optics, 2 runs (14 atoms, 245 k-points, spin-polarised): 46 s (1 k-point for the optics, 20 empty bands) and 4.0 min (39 empty bands) on 16 vCPUs (AMD EPYC).", "Together these used 93 vCPU-minutes."]}}